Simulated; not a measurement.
{"formula": "C9H10O3", "space_group": "P2_1", "property": "Bader charges", "method": {"name": "r²SCAN+rVV10, with Bader's analysis of the density", "program": "our DFT code", "known_error": "In our tests on over 100 crystals, our DFT code's and VASP's mean charges of an element differed by 0.01 e in the median, and by about 0.3 e at most, in perchlorates, where our DFT code's match a calculation with all the electrons."}, "notes": ["Sites are numbered by element in the order of the structure's list, and are given only where an element's atoms differ by 0.05 e or more.", "A Bader charge is not an oxidation state: in a salt it's usually smaller, and in an alloy it also counts how the atoms share the space.", "Our own script averages the atoms' charges, and gives any maximum of the density on a bond between two like atoms of a non-metal or metalloid to those atoms.", "The remaining notes are on the crystal's structure and ground state.", "In a crystal of molecules, the gap in r²SCAN+rVV10 was typically 35 to 45% narrower than by G₀W₀ in our tests."], "values": {"mean_charges_e": {"C": 0.28, "H": 0.12, "O": -1.22}, "charges_of_unlike_sites_e": {"C1": -0.02, "C2": -0.03, "C3": 0.47, "C4": -0.04, "C5": -0.03, "C6": -0.04, "C7": 0.52, "C8": 1.68, "C9": -0.01, "H1": 0.07, "H2": 0.06, "H3": 0.05, "H4": 0.08, "H5": 0.05, "H6": 0.06, "H7": 0.04, "H8": 0.67, "H9": 0.05, "H10": 0.02, "O1": -1.16, "O2": -1.23, "O3": -1.26}, "mean_basin_volumes_Å3": {"C": 9.9, "H": 6.2, "O": 15.0}}, "structure": {"cell": {"a": 8.449, "b": 4.727, "c": 9.889, "beta": 91.33}, "sites": [["C", "2a", 0.0095, 0, 0.1671], ["C", "2a", 0.0282, 0.6862, 0.36], ["C", "2a", 0.053, 0.3942, 0.714], ["C", "2a", 0.1548, 0.8984, 0.1245], ["C", "2a", 0.1715, 0.5845, 0.315], ["C", "2a", 0.2362, 0.6902, 0.1969], ["C", "2a", 0.2805, 0.699, 0.7245], ["C", "2a", 0.3755, 0.5931, 0.8466], ["C", "2a", 0.3909, 0.8215, 0.6205], ["H", "2a", 0.0229, 0.107, 0.5478], ["H", "2a", 0.0506, 0.6609, 0.8925], ["H", "2a", 0.204, 0.9864, 0.0333], ["H", "2a", 0.2023, 0.8674, 0.7597], ["H", "2a", 0.2326, 0.4211, 0.3729], ["H", "2a", 0.3474, 0.6078, 0.1616], ["H", "2a", 0.3203, 0.9012, 0.5351], ["H", "2a", 0.4275, 0.2706, 0.9535], ["H", "2a", 0.459, 0.9943, 0.6654], ["H", "2a", 0.4714, 0.6588, 0.5845], ["O", "2a", 0.1921, 0.481, 0.6596], ["O", "2a", 0.3584, 0.3244, 0.8738], ["O", "2a", 0.4621, 0.7557, 0.9102]], "relaxed_in": "r²SCAN+rVV10", "starting_structure": "a measured one from the Crystallography Open Database"}, "ground_state": {"method": "r²SCAN+rVV10", "program": "our DFT code", "energy_above_hull_meV_per_atom": 180, "magnetic_order": "none"}, "notes_on_the_results": {"notes": ["The remaining notes are on the crystal's structure and ground state.", "Its volume ends 5% smaller than in the measured structure from which it began. The calculation leaves out thermal and zero-point expansion."]}, "run_times": {"this_property": ["Our DFT code, r²SCAN+rVV10 single point with Bader charges (44 atoms, 96 k-points): 29 s on 16 vCPUs (AMD EPYC)."]}}